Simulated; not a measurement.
{"formula": "BaGd2Mn2O7", "space_group": "P4_2/mnm", "property": "altermagnetism and spin splitting", "method": {"name": "r²SCAN+U (U = 1.7 eV on Mn)", "program": "The DFT code and BoltzTraP2 26.3.1", "known_error": "Its classing of a given order agreed with a second analysis for all 137 antiferromagnets in our tests, and r²SCAN overstated the largest splitting by 40% in the one metal that we set against photoemission (Yang et al., arXiv:2405.12575)."}, "notes": ["These values belong to the calculated collinear order, which may well not be the real one, and another order would have others.", "The remaining notes are on the crystal's structure and ground state.", "r²SCAN+U can choose the wrong magnetic order, or give one to a crystal that really has none."], "caution": "The crystal's structure or ground state is in some doubt; see the notes after the results.", "structure": {"cell": {"a": 5.568, "c": 19.903}, "sites": [["Ba", "4f", 0.2446, 0.2446, 0], ["Gd", "8j", 0.2276, 0.2276, 0.1833], ["Mn", "8j", 0.246, 0.246, 0.3975], ["O", "4e", 0, 0, 0.0981], ["O", "4e", 0, 0, 0.3761], ["O", "4g", 0.2706, 0.7294, 0], ["O", "8h", 0, 0.5, 0.1118], ["O", "8j", 0.3053, 0.3053, 0.2903]], "relaxed_in": "r²SCAN+U (U = 1.7 eV on Mn)", "starting_structure": "a measured one from the Crystallography Open Database"}, "values": {"is_altermagnet": true, "largest_spin_moment_within_a_sphere_μB": 6.83, "wave_type": "d", "mean_splitting_in_the_top_1_eV_of_filled_states_eV": 0.034, "mean_splitting_in_the_bottom_1_eV_of_empty_states_eV": 0.052, "largest_splitting_in_those_filled_states_eV": 0.125, "largest_spin_polarisation_of_a_current_percent": 11, "is_clearly_below_other_sorts_of_order": false, "best_other_order_less_best_altermagnet_meV_per_magnetic_atom": 1.5}, "ground_state": {"method": "r²SCAN+U", "program": "dft", "energy_above_hull_meV_per_atom": 3, "magnetic_order": "antiferromagnetic", "kind_of_order_is_decided_in_this_method": false}, "notes_on_the_results": {"notes": ["In the calculated order, Mn spins are parallel out to 5.71 Å, and opposed in all of the Mn–Mn pairs at 6.50 Å and in none at 6.90 Å. In the calculated order, Gd spins are parallel out to 3.58 Å, and opposed in all of the Gd–Gd pairs at 3.86 Å and in none at 3.95 Å. The real crystal's pattern can be another.", "It is an altermagnet, of d-wave type. No translation or inversion takes one spin's atoms to the other's, but a fourfold screw rotation does. So the two spins' bands are split, with a sign that changes across two surfaces through Γ. Of the orders that were searched, the best that isn't an altermagnet lies within 4 meV per Gd or Mn atom of it, which is too close to rank. An order that alternates from cell to cell is no altermagnet. For each of the 5 distinct ways to double the cell, the one that is most like this order was also run, with no atom moved from this order's own relaxed structure. The lowest of those, which alternates across the (001) planes, lies 26 meV per Gd or Mn atom higher. The energy that is given for the best other order counts the lowest of the doubled cells too.", "The splittings leave out spin–orbit coupling, and are between each band and the same band of the other spin at its k-point. A mean splitting is over a mesh of 251 k-points that is skewed to keep off the planes where symmetry allows no splitting. The largest splitting found in the top 1 eV of the filled states is 0.13 eV, between −0.03 and +0.10 eV from the Fermi level, at a point near k = (0.33, 0.28, 0.37). Bands are paired in order of energy, which understates a splitting where they cross. By BoltzTraP2, at 300 K and with one relaxation time for both spins, a current is polarised by up to 11%, one way along [1 1 0] and the other way along [1 −1 0]. Here k is in the reciprocal axes of the conventional cell.", "The remaining notes are on the crystal's structure and ground state.", "The magnetic order is undecided, since the lowest states are too close to rank with confidence.", "The crystal comes out as a metal with its U, which suits insulators: a U favours moments, and an order of charges or orbitals that would open a gap can be missed."]}, "run_times": {"this_property": ["r²SCAN+U single point with band energies (48 atoms, 243 k-points, bands at 125 k-points, spin-polarised): 5.5 min on 16 vCPUs (Intel Xeon).", "BoltzTraP2, band interpolation and Boltzmann transport for one spin (48 atoms, 5 bands, 89 irreducible k-points): 2 s on 16 vCPUs (AMD EPYC).", "r²SCAN+U single point, 6 runs (spin-polarised): from 68 s (48 atoms, 128 k-points) to 21 min (96 atoms, 64 k-points) on 16 vCPUs, summing to 52 min.", "Together these used 15 vCPU-hours."]}}